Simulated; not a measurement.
{"formula": "Mn6(PO4)4·H2O", "space_group": "Cc", "property": "band gap", "method": {"name": "HSE06, without phonons or spin–orbit coupling", "program": "dft"}, "notes": ["Excitations within a partly filled d shell can absorb light far below this gap.", "Coordinates of k are in the reciprocal axes of the conventional cell.", "The remaining notes are on the crystal's structure and ground state.", "r²SCAN+U can choose the wrong magnetic order, or give one to a crystal that really has none."], "structure": {"cell": {"a": 9.342, "b": 17.477, "c": 8.159, "beta": 92.68}, "sites": [["Mn", "4a", 0, 0.084, 0], ["Mn", "4a", 0.03, 0.4147, 0.0354], ["Mn", "4a", 0.2089, 0.1194, 0.3592], ["Mn", "4a", 0.2547, 0.2976, 0.586], ["Mn", "4a", 0.2947, 0.1877, 0.9322], ["Mn", "4a", 0.357, 0.6276, 0.6222], ["H", "4a", 0.527, 0.0771, 0.8873], ["H", "4a", 0.5107, 0.0748, 0.0751], ["P", "4a", 0.0793, 0.2546, 0.2341], ["P", "4a", 0.1769, 0.0506, 0.6697], ["P", "4a", 0.2515, 0.4687, 0.7699], ["P", "4a", 0.4725, 0.2396, 0.2882], ["O", "4a", 0.0589, 0.0835, 0.5496], ["O", "4a", 0.1011, 0.4971, 0.7115], ["O", "4a", 0.1255, 0.1855, 0.1292], ["O", "4a", 0.1369, 0.2587, 0.7881], ["O", "4a", 0.1386, 0.3307, 0.1725], ["O", "4a", 0.1425, 0.2356, 0.4071], ["O", "4a", 0.149, 0.0355, 0.1883], ["O", "4a", 0.1774, 0.0893, 0.8389], ["O", "4a", 0.2333, 0.4256, 0.9327], ["O", "4a", 0.3127, 0.412, 0.6441], ["O", "4a", 0.3175, 0.0657, 0.584], ["O", "4a", 0.3563, 0.464, 0.297], ["O", "4a", 0.407, 0.2531, 0.1134], ["O", "4a", 0.4149, 0.2392, 0.7354], ["O", "4a", 0.4157, 0.3072, 0.3901], ["O", "4a", 0.4249, 0.161, 0.3524], ["O", "4a", 0.4899, 0.1064, 0.9774]], "relaxed_in": "r²SCAN+U (U = 1.7 eV on Mn)", "starting_structure": "a measured one from the Crystallography Open Database"}, "values": {"band_gap_eV": 4.7, "gap_type": "indirect", "valence_top_at": "zone-boundary point k = (0, 1, 0.5)", "conduction_bottom_at": "Γ", "least_direct_gap_eV": 4.77, "least_direct_gap_at": "Γ", "sizes_of_the_largest_moments_within_atomic_spheres_μB": {"Mn": 4.29}}, "ground_state": {"method": "r²SCAN+U", "program": "dft", "energy_above_hull_meV_per_atom": 0, "band_gap_eV": 3.62, "magnetic_order": "antiferromagnetic"}, "notes_on_the_results": {"on_the_method": {"known_error": "We have no test on such salts of divalent manganese, and in our tests on ten ionic halides without moments, to which it gave 4 to 6 eV, HSE06 was 1.1 to 2.6 eV narrower than the measured band gap."}}, "run_times": {"this_property": ["HSE06 single point with band energies (58 atoms, 8 k-points, bands at 3 k-points, spin-polarised): 1.8 min on 32 vCPUs (AMD EPYC)."]}}